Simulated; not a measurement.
{"formula": "Cu2Au2Si", "space_group": "Fmm2", "property": "Mössbauer parameters", "of": {"nucleus": "197Au"}, "method": {"name": "r²SCAN", "program": "dft", "known_error": "Those of linear gold(I) were 11 to 38% too small, and those of square-planar gold(III) up to 1.9 mm/s off, most of all where the measured one is near zero."}, "notes": ["Spin–orbit coupling is left out, which can move the gradients at and beside Au. In our tests it moved some heavy elements' by next to nothing, and Bi's in Bi₂Se₃ by over half."], "structure": {"cell": {"a": 7.191, "b": 7.678, "c": 5.58}, "sites": [["Cu", "8d", 0.1959, 0, 0], ["Au", "8c", 0, 0.197, 0.318], ["Si", "4a", 0, 0, 0.6671]], "relaxed_in": "r²SCAN", "starting_structure": "a calculated one from the Alexandria database"}, "values": {"sites": {"Au": {"isomer_shift_mm_per_s": null, "quadrupole_splitting_mm_per_s": 1.37, "Vzz_1e21_V_per_m2": 12.6, "asymmetry": 0.38, "Vzz_axis": "along a"}}}, "ground_state": {"method": "r²SCAN", "program": "dft", "energy_above_hull_meV_per_atom": 58, "magnetic_order": "none"}, "notes_on_the_results": {"notes": ["The parameters are for atoms at rest. Velocities are for the γ ray of 77.3 keV. The splitting has the sign of eQVzz, for the ground level's tabulated quadrupole moment Q of +547 mb (Stone, IAEA, INDC(NDS)-0833, 2021).", "At Au the isomer shift comes out as +1.33 mm/s.", "By Löwdin's projections in the DFT code, Au's d orbitals hold 9.69 electrons, and dxy + dx²−y² − (dxz + dyz)/2 − dz² is −0.13, with z along the axis of Vzz. These counts move charge from anions to cations, so they compare only between sites with like neighbours, and to about 0.03 electron. A positive imbalance makes Vzz more positive, but uneven p orbitals, which aren't counted, often outweigh it.", "The isomer shift is against a source in Pt, from the density at the nucleus by a straight line that is fitted to the measured shifts of 12 sites. It misses those by nearly a fifth of their range, so the shift isn't given as a value."]}, "run_times": {"this_property": ["r²SCAN single point with electric field gradients (5 atoms, 18×18×18 k-mesh): 68 s on 4 vCPUs (Intel Xeon).", "r²SCAN single point with electric field gradients on a coarser k-mesh as a check (5 atoms, 2,304 k-points): 75 s on 4 vCPUs (Intel Xeon).", "r²SCAN single point (5 atoms, 11×11×11 k-mesh): 37 s on 4 vCPUs (AMD EPYC).", "Together these used 12 vCPU-minutes."]}}